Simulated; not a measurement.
{"material": "amorphous Ga₀.₉Hf₀.₁O₁.₁₃N₀.₂₈ on In₂AsP", "family": "amorphous insulators on silicon, germanium and other cubic channels", "design": {"channel": "In2AsP", "host": "Ga", "guest": "Hf", "share": 0.1, "nitrogen": 0.2}, "what": "one periodic stack of amorphous Ga₀.₉Hf₀.₁O₁.₁₃N₀.₂₈ and In₂AsP(001), with two interfaces", "formula": "Ga67Hf7In48As20N23O92P20", "method": "A stack is periodic, with two abrupt interfaces on In₂AsP(001), and has no native oxide, interlayer, hydrogen or fixed charge. Both of the channel's faces end in In. The insulator has just enough extra anions to take the electrons of the faces' cut bonds. The channel is an unstrained, ordered cell of eight atoms, and not a random alloy. The insulator was melted and quenched between the faces by the learned potential PET-MAD, with every mass set to 25 u, under restraints that keep the channel whole, its back bonds free of anions, the anions apart and the film unpolarised. Then r²SCAN relaxed it for up to about eight steps at one k-point, with the channel's inner planes held, and lined up the two sides by the potentials at their atoms. The insulator's edges are medians over 6 cells of the glass alone, which PET-MAD quenched and r²SCAN relaxed. They are from PBE0 with 1/ε∞ of exact exchange, in one snapshot of PET-MAD's zero-point and 300 K vibrations. The channel's edges are HSE06's at r²SCAN's lattice, with the valence edge raised as spin–orbit coupling raises r²SCAN's. The code is our DFT code, but for the channel's lattice and spin–orbit shift and the glass's ε∞, which are VASP's.", "check_against_measurements": {"summary": "This method failed its check, against internal photoemission from one group on 12 channels and photoemission from seven groups on silicon. Between channels, a change in the insulator's conduction edge over the channel's valence edge was 0.68 eV off (root mean square), where 0.5 was allowed and predicting no change gives 0.70. A change of insulator was 0.69 eV off for electrons, against 0.64, and 0.87 for holes, against 0.92. Without silica, both were about twice as far off as predicting no change. Against internal photoemission, the conduction edges of insulators other than silica lay 0.5 eV too low on silicon, on average, and 0.5 eV too high on germanium. Barriers for holes were 0.7 eV too high on average, and Al₂O₃'s and HfO₂'s on silicon 0.9 to 2.3 eV too high. Nine of the alloy channels weren't compared, SiGe among them. The channel's gap, which the barrier for electrons subtracts, is unchecked, as are the density, the permittivity and the bonds.", "properties": {}}, "caveats": ["The potential feels no long-range field, and it sets where the ions near the interface end up, and so the interface's dipole. Melting eight pairs again in r²SCAN moved their mean barriers by up to 0.7 eV, and the standard errors leave that out.", "A stack has a gap if r²SCAN gives it over 0.3 eV at its one k-point. The others are averaged in, and the mean is unsound if they are the majority.", "By our own rule, a cell is partly crystallised if its cations' strongest Bragg peak is over half a perfect crystal's. Glassy ones have 0.15 to 0.4 of it, and some lie between.", "The hybrid's gaps of these glasses can miss those of real films by about 2 eV either way. Silica's is 9.9 eV against a measured 8.9 (Afanas'ev and Stesmans, 2000)."], "this_stack": {"electron_barrier_ev": 1.204, "hole_barrier_ev": 1.98, "r2scan_gap_at_one_k_point_ev": 1.181}, "mean_of_all_stacks": {"electron_barrier_ev": 1.243, "hole_barrier_ev": 1.94, "percent_with_a_gap": 100.0}, "partly_crystallised": false, "strongest_bragg_peak_of_the_cations": 0.188, "mean_atom_of_the_channel_faces": {"bonds_to_insulator_anions": 2.312, "bonds_to_insulator_cations": 0.562, "bonds_along_the_face": 0.0, "share_with_under_four_bonds": 0.0}, "largest_force_left_ev_angstrom": 0.065, "quench_ps": 15.0, "structure_from_learned_potential": {"lattice_angstrom": [[12.012, 0.0, 0.0], [0.0, 12.012, 0.0], [0.0, 0.0, 33.133]], "sites_fractional": [["In", 0.0425, 0.0293, 0.4724], ["In", 0.2503, 0.2709, 0.4506], ["In", 0.0066, 0.4879, 0.4512], ["In", 0.2187, 0.7289, 0.4582], ["In", 0.4912, 0.9824, 0.4493], ["In", 0.7631, 0.2919, 0.4468], ["In", 0.4755, 0.4681, 0.4469], ["In", 0.7447, 0.7667, 0.4426], ["P", 0.1279, 0.3798, 0.4027], ["As", 0.3749, 0.1311, 0.4086], ["P", 0.1244, 0.8854, 0.4166], ["As", 0.367, 0.6297, 0.411], ["P", 0.621, 0.381, 0.3995], ["As", 0.8889, 0.1294, 0.4176], ["P", 0.6196, 0.8866, 0.3981], ["As", 0.8781, 0.6288, 0.4076], ["In", 0.0033, 0.2465, 0.3628], ["In", 0.2454, 0.0015, 0.3645], ["In", 0.0086, 0.7584, 0.3644], ["In", 0.2497, 0.5067, 0.3606], ["In", 0.5034, 0.2459, 0.3602], ["In", 0.7571, 0.0136, 0.3629], ["In", 0.5005, 0.7467, 0.361], ["In", 0.7496, 0.5087, 0.3604], ["P", 0.125, 0.125, 0.3172], ["As", 0.375, 0.375, 0.3172], ["P", 0.125, 0.625, 0.3172], ["As", 0.375, 0.875, 0.3172], ["P", 0.625, 0.125, 0.3172], ["As", 0.875, 0.375, 0.3172], ["P", 0.625, 0.625, 0.3172], ["As", 0.875, 0.875, 0.3172], ["In", 0.004, 0.0, 0.2719], ["In", 0.246, 0.25, 0.2719], ["In", 0.004, 0.5, 0.2719], ["In", 0.246, 0.75, 0.2719], ["In", 0.504, 0.0, 0.2719], ["In", 0.746, 0.25, 0.2719], ["In", 0.504, 0.5, 0.2719], ["In", 0.746, 0.75, 0.2719], ["P", 0.125, 0.375, 0.2266], ["As", 0.375, 0.125, 0.2266], ["P", 0.125, 0.875, 0.2266], ["As", 0.375, 0.625, 0.2266], ["P", 0.625, 0.375, 0.2266], ["As", 0.875, 0.125, 0.2266], ["P", 0.625, 0.875, 0.2266], ["As", 0.875, 0.625, 0.2266], ["In", 0.004, 0.25, 0.1813], ["In", 0.246, 0.0, 0.1813], ["In", 0.004, 0.75, 0.1813], ["In", 0.246, 0.5, 0.1813], ["In", 0.504, 0.25, 0.1813], ["In", 0.746, 0.0, 0.1813], ["In", 0.504, 0.75, 0.1813], ["In", 0.746, 0.5, 0.1813], ["P", 0.125, 0.125, 0.1359], ["As", 0.375, 0.375, 0.1359], ["P", 0.125, 0.625, 0.1359], ["As", 0.375, 0.875, 0.1359], ["P", 0.625, 0.125, 0.1359], ["As", 0.875, 0.375, 0.1359], ["P", 0.625, 0.625, 0.1359], ["As", 0.875, 0.875, 0.1359], ["In", 0.0082, 0.0008, 0.0894], ["In", 0.2487, 0.249, 0.0885], ["In", 0.0015, 0.5043, 0.0887], ["In", 0.2507, 0.7445, 0.0914], ["In", 0.5093, 0.0003, 0.0897], ["In", 0.7596, 0.2373, 0.0895], ["In", 0.5182, 0.4868, 0.0914], ["In", 0.7583, 0.7406, 0.0886], ["P", 0.1192, 0.3721, 0.0447], ["As", 0.3931, 0.1346, 0.0416], ["P", 0.1446, 0.8829, 0.0476], ["As", 0.3809, 0.608, 0.0492], ["P", 0.6554, 0.3764, 0.0447], ["As", 0.8824, 0.1162, 0.0389], ["P", 0.6359, 0.8721, 0.046], ["As", 0.9009, 0.6424, 0.0367], ["In", 0.0118, 0.2454, 0.99], ["In", 0.3004, 0.9664, 0.0005], ["In", 0.0335, 0.8016, 0.9877], ["In", 0.2257, 0.5169, 0.004], ["In", 0.5292, 0.2708, 0.9972], ["In", 0.7662, 0.9651, 0.9925], ["In", 0.5257, 0.7217, 0.0087], ["In", 0.7899, 0.4886, 0.9956], ["O", 0.902, 0.0602, 0.7699], ["Ga", 0.695, 0.1742, 0.9179], ["O", 0.0769, 0.6327, 0.4776], ["O", 0.4552, 0.7382, 0.5332], ["O", 0.5974, 0.5298, 0.8895], ["O", 0.7407, 0.1923, 0.7168], ["N", 0.9008, 0.8878, 0.9545], ["O", 0.3495, 0.7697, 0.5982], ["O", 0.7625, 0.898, 0.8694], ["O", 0.6606, 0.8617, 0.9462], ["N", 0.8001, 0.5828, 0.6263], ["O", 0.4617, 0.9418, 0.6146], ["O", 0.977, 0.6172, 0.819], ["O", 0.1813, 0.151, 0.8783], ["O", 0.649, 0.1284, 0.8648], ["Ga", 0.641, 0.2382, 0.8221], ["Ga", 0.491, 0.0301, 0.7915], ["O", 0.1286, 0.3162, 0.949], ["O", 0.8823, 0.7804, 0.6599], ["Ga", 0.0232, 0.3959, 0.9181], ["N", 0.2539, 0.6987, 0.8974], ["Ga", 0.3614, 0.9317, 0.7098], ["O", 0.8351, 0.4478, 0.6924], ["Ga", 0.2645, 0.3423, 0.9203], ["Ga", 0.3345, 0.063, 0.6238], ["O", 0.5719, 0.7639, 0.7547], ["O", 0.3102, 0.0652, 0.9465], ["O", 0.3538, 0.3867, 0.4845], ["Ga", 0.5759, 0.057, 0.5986], ["O", 0.4153, 0.1986, 0.5255], ["O", 0.4028, 0.5313, 0.5557], ["Ga", 0.1315, 0.9387, 0.5791], ["Ga", 0.6402, 0.6413, 0.922], ["O", 0.5719, 0.147, 0.9518], ["O", 0.7708, 0.3879, 0.55], ["O", 0.0649, 0.9162, 0.8002], ["Ga", 0.6296, 0.9762, 0.8669], ["N", 0.5697, 0.3736, 0.8391], ["N", 0.4862, 0.0071, 0.7343], ["N", 0.3905, 0.257, 0.8979], ["Ga", 0.6722, 0.6587, 0.6452], ["Ga", 0.7616, 0.1704, 0.6619], ["Ga", 0.9214, 0.3993, 0.5301], ["Ga", 0.7675, 0.4338, 0.6433], ["O", 0.0821, 0.7897, 0.5818], ["O", 0.8463, 0.9253, 0.5928], ["Ga", 0.8453, 0.6192, 0.7912], ["Hf", 0.417, 0.8876, 0.5556], ["O", 0.1612, 0.6672, 0.9752], ["Ga", 0.6562, 0.4502, 0.5193], ["O", 0.912, 0.3832, 0.9624], ["Ga", 0.9189, 0.6156, 0.8745], ["Ga", 0.0409, 0.1749, 0.8541], ["Ga", 0.5854, 0.8863, 0.7181], ["O", 0.828, 0.9545, 0.5014], ["O", 0.312, 0.3094, 0.8179], ["O", 0.8933, 0.6821, 0.7419], ["O", 0.1744, 0.4719, 0.7835], ["O", 0.2199, 0.2974, 0.5663], ["Ga", 0.5702, 0.1888, 0.5151], ["Ga", 0.3174, 0.6572, 0.5609], ["N", 0.4524, 0.8106, 0.6904], ["O", 0.0748, 0.9348, 0.634], ["N", 0.2823, 0.2066, 0.6496], ["O", 0.3315, 0.1865, 0.7445], ["O", 0.0214, 0.5561, 0.91], ["N", 0.0594, 0.3818, 0.6367], ["O", 0.8158, 0.8347, 0.7923], ["Ga", 0.4265, 0.2741, 0.6474], ["O", 0.6547, 0.4339, 0.747], ["Ga", 0.1752, 0.0345, 0.9203], ["N", 0.2721, 0.0068, 0.5724], ["Hf", 0.0662, 0.6655, 0.5381], ["O", 0.4631, 0.1545, 0.612], ["O", 0.9904, 0.7884, 0.8701], ["N", 0.9652, 0.5295, 0.5603], ["Ga", 0.829, 0.6096, 0.5707], ["N", 0.1736, 0.1519, 0.4936], ["O", 0.2539, 0.9044, 0.7503], ["O", 0.2871, 0.4842, 0.9466], ["O", 0.1798, 0.7132, 0.8161], ["O", 0.8154, 0.4955, 0.8566], ["Ga", 0.5595, 0.3761, 0.9001], ["O", 0.1741, 0.4235, 0.8836], ["O", 0.182, 0.3198, 0.7175], ["Ga", 0.0215, 0.7879, 0.6346], ["O", 0.2302, 0.7332, 0.5211], ["Hf", 0.7775, 0.9106, 0.6454], ["O", 0.9538, 0.2876, 0.7269], ["N", 0.4865, 0.9782, 0.8958], ["O", 0.9008, 0.7329, 0.5407], ["Ga", 0.2792, 0.802, 0.7893], ["O", 0.5543, 0.1704, 0.7827], ["Ga", 0.8667, 0.8333, 0.7367], ["Ga", 0.4286, 0.4159, 0.8203], ["O", 0.2846, 0.0069, 0.6731], ["Ga", 0.8288, 0.3393, 0.8576], ["Ga", 0.6484, 0.5936, 0.7432], ["O", 0.3801, 0.966, 0.4999], ["O", 0.0343, 0.5253, 0.7175], ["O", 0.3181, 0.6777, 0.7578], ["Ga", 0.1006, 0.9491, 0.748], ["Ga", 0.678, 0.9467, 0.5102], ["Ga", 0.4399, 0.1214, 0.923], ["Ga", 0.1741, 0.2767, 0.6218], ["Ga", 0.4834, 0.1712, 0.7302], ["N", 0.3865, 0.5592, 0.8348], ["O", 0.0663, 0.3833, 0.4996], ["O", 0.874, 0.0566, 0.6722], ["N", 0.7843, 0.2811, 0.8071], ["Ga", 0.6824, 0.304, 0.585], ["O", 0.6231, 0.4079, 0.6243], ["O", 0.0538, 0.0948, 0.9502], ["O", 0.528, 0.6311, 0.6264], ["Ga", 0.0125, 0.1694, 0.758], ["O", 0.7221, 0.6478, 0.6986], ["Ga", 0.3623, 0.9411, 0.8623], ["Ga", 0.265, 0.3297, 0.7648], ["N", 0.8024, 0.282, 0.6259], ["N", 0.9568, 0.049, 0.8693], ["Ga", 0.9007, 0.8891, 0.5437], ["N", 0.7401, 0.9159, 0.7138], ["Ga", 0.7956, 0.8269, 0.9185], ["O", 0.6756, 0.0548, 0.6408], ["Ga", 0.1465, 0.7854, 0.866], ["Ga", 0.8003, 0.054, 0.7305], ["Ga", 0.0325, 0.5162, 0.7754], ["O", 0.0002, 0.8788, 0.7154], ["Hf", 0.9302, 0.9168, 0.8335], ["O", 0.6473, 0.1674, 0.5633], ["N", 0.4014, 0.8234, 0.973], ["O", 0.5191, 0.7314, 0.9], ["O", 0.082, 0.2154, 0.8028], ["Ga", 0.1877, 0.5589, 0.9101], ["N", 0.6391, 0.8073, 0.488], ["O", 0.6439, 0.8102, 0.636], ["Ga", 0.9534, 0.2684, 0.6123], ["O", 0.3941, 0.3894, 0.612], ["O", 0.2138, 0.9269, 0.8758], ["Hf", 0.8001, 0.3421, 0.7499], ["Hf", 0.8991, 0.6074, 0.6864], ["O", 0.1707, 0.8909, 0.9539], ["O", 0.0344, 0.6345, 0.6454], ["O", 0.6319, 0.3096, 0.4881], ["Ga", 0.6649, 0.7932, 0.7999], ["Ga", 0.2331, 0.1634, 0.7021], ["Ga", 0.0309, 0.0496, 0.6682], ["O", 0.649, 0.6219, 0.9759], ["Ga", 0.6636, 0.5097, 0.8397], ["O", 0.7186, 0.3154, 0.9], ["O", 0.5141, 0.5655, 0.7141], ["Ga", 0.5898, 0.6837, 0.516], ["O", 0.0397, 0.9587, 0.5321], ["Ga", 0.3979, 0.6795, 0.8687], ["Ga", 0.9329, 0.0289, 0.9251], ["N", 0.1001, 0.0881, 0.7183], ["O", 0.6863, 0.5965, 0.5479], ["Hf", 0.3736, 0.3631, 0.5472], ["O", 0.966, 0.3022, 0.8777], ["O", 0.8573, 0.4177, 0.4768], ["O", 0.1782, 0.5788, 0.5747], ["N", 0.515, 0.2835, 0.6931], ["Ga", 0.3115, 0.1937, 0.8524], ["Ga", 0.5086, 0.8618, 0.9336], ["O", 0.0552, 0.1596, 0.6268], ["O", 0.3844, 0.8145, 0.8309], ["O", 0.5319, 0.3867, 0.953], ["O", 0.373, 0.0611, 0.8265], ["O", 0.5937, 0.9283, 0.8144], ["O", 0.6126, 0.0704, 0.4822], ["O", 0.9725, 0.2645, 0.5562], ["Ga", 0.1082, 0.2611, 0.5287], ["Ga", 0.51, 0.4106, 0.7247], ["Ga", 0.4402, 0.692, 0.727], ["Ga", 0.0645, 0.5198, 0.6079], ["Ga", 0.5059, 0.4942, 0.6012], ["Ga", 0.2989, 0.088, 0.523], ["O", 0.5466, 0.3807, 0.5538], ["O", 0.5857, 0.55, 0.4842], ["N", 0.6892, 0.6292, 0.8002], ["O", 0.7893, 0.6797, 0.9026], ["O", 0.8835, 0.4724, 0.7738], ["Ga", 0.0527, 0.3823, 0.6976], ["O", 0.7946, 0.0857, 0.9425], ["Ga", 0.2659, 0.5818, 0.8018], ["O", 0.5768, 0.9562, 0.5536], ["Ga", 0.4717, 0.7877, 0.6346], ["Ga", 0.2654, 0.7642, 0.9504], ["O", 0.3987, 0.4192, 0.7627]]}, "structure_after_r2scan": {"lattice_angstrom": [[12.012, 0.0, 0.0], [0.0, 12.012, 0.0], [0.0, 0.0, 33.133]], "sites_fractional": [["In", 0.0349, 0.0181, 0.4718], ["In", 0.239, 0.2582, 0.4516], ["In", 0.9941, 0.4776, 0.4523], ["In", 0.2097, 0.7207, 0.4611], ["In", 0.4776, 0.9648, 0.4509], ["In", 0.7486, 0.283, 0.4478], ["In", 0.4584, 0.4564, 0.4473], ["In", 0.7466, 0.7784, 0.4502], ["P", 0.1216, 0.3743, 0.4038], ["As", 0.3711, 0.124, 0.4104], ["P", 0.12, 0.8781, 0.4174], ["As", 0.3601, 0.6265, 0.4124], ["P", 0.6124, 0.3783, 0.4003], ["As", 0.8811, 0.124, 0.419], ["P", 0.6188, 0.8828, 0.4002], ["As", 0.8693, 0.6292, 0.4118], ["In", 0.9977, 0.2416, 0.3635], ["In", 0.2418, 0.9973, 0.3649], ["In", 0.0016, 0.7512, 0.3656], ["In", 0.245, 0.5023, 0.3614], ["In", 0.4984, 0.2405, 0.3606], ["In", 0.7527, 0.0095, 0.3633], ["In", 0.4995, 0.7439, 0.3623], ["In", 0.7461, 0.5076, 0.3622], ["P", 0.125, 0.125, 0.3172], ["As", 0.375, 0.375, 0.3172], ["P", 0.125, 0.625, 0.3172], ["As", 0.375, 0.875, 0.3172], ["P", 0.625, 0.125, 0.3172], ["As", 0.875, 0.375, 0.3172], ["P", 0.625, 0.625, 0.3172], ["As", 0.875, 0.875, 0.3172], ["In", 0.004, 0.0, 0.2719], ["In", 0.246, 0.25, 0.2719], ["In", 0.004, 0.5, 0.2719], ["In", 0.246, 0.75, 0.2719], ["In", 0.504, 0.0, 0.2719], ["In", 0.746, 0.25, 0.2719], ["In", 0.504, 0.5, 0.2719], ["In", 0.746, 0.75, 0.2719], ["P", 0.125, 0.375, 0.2266], ["As", 0.375, 0.125, 0.2266], ["P", 0.125, 0.875, 0.2266], ["As", 0.375, 0.625, 0.2266], ["P", 0.625, 0.375, 0.2266], ["As", 0.875, 0.125, 0.2266], ["P", 0.625, 0.875, 0.2266], ["As", 0.875, 0.625, 0.2266], ["In", 0.004, 0.25, 0.1813], ["In", 0.246, 0.0, 0.1813], ["In", 0.004, 0.75, 0.1813], ["In", 0.246, 0.5, 0.1813], ["In", 0.504, 0.25, 0.1813], ["In", 0.746, 0.0, 0.1813], ["In", 0.504, 0.75, 0.1813], ["In", 0.746, 0.5, 0.1813], ["P", 0.125, 0.125, 0.1359], ["As", 0.375, 0.375, 0.1359], ["P", 0.125, 0.625, 0.1359], ["As", 0.375, 0.875, 0.1359], ["P", 0.625, 0.125, 0.1359], ["As", 0.875, 0.375, 0.1359], ["P", 0.625, 0.625, 0.1359], ["As", 0.875, 0.875, 0.1359], ["In", 0.0055, 0.0027, 0.09], ["In", 0.2473, 0.2481, 0.0889], ["In", 0.0023, 0.5023, 0.0886], ["In", 0.2502, 0.7433, 0.091], ["In", 0.5054, 0.0024, 0.09], ["In", 0.7569, 0.2389, 0.0894], ["In", 0.5175, 0.4869, 0.0911], ["In", 0.7563, 0.7403, 0.0889], ["P", 0.1135, 0.3642, 0.045], ["As", 0.3833, 0.128, 0.0412], ["P", 0.135, 0.8785, 0.049], ["As", 0.3748, 0.6016, 0.049], ["P", 0.6481, 0.3721, 0.0438], ["As", 0.8732, 0.1107, 0.0398], ["P", 0.6266, 0.8671, 0.0474], ["As", 0.8935, 0.6367, 0.0372], ["In", 0.9992, 0.236, 0.991], ["In", 0.2883, 0.9548, 0.0012], ["In", 0.0202, 0.7933, 0.9901], ["In", 0.2186, 0.5089, 0.0042], ["In", 0.5172, 0.2625, 0.9978], ["In", 0.7526, 0.9581, 0.9943], ["In", 0.5187, 0.7166, 0.0086], ["In", 0.7817, 0.4833, 0.9953], ["O", 0.8787, 0.0452, 0.7714], ["Ga", 0.6784, 0.1609, 0.9186], ["O", 0.0695, 0.6206, 0.4794], ["O", 0.4375, 0.7196, 0.5371], ["O", 0.5791, 0.5157, 0.8903], ["O", 0.7209, 0.1752, 0.7176], ["N", 0.883, 0.8766, 0.9571], ["O", 0.3261, 0.7513, 0.6011], ["O", 0.745, 0.8855, 0.8723], ["O", 0.6419, 0.8471, 0.9491], ["N", 0.7811, 0.5671, 0.6274], ["O", 0.4381, 0.9235, 0.6163], ["O", 0.9577, 0.6008, 0.8195], ["O", 0.1628, 0.1363, 0.8797], ["O", 0.6323, 0.1143, 0.866], ["Ga", 0.6213, 0.223, 0.8228], ["Ga", 0.473, 0.0111, 0.7923], ["O", 0.1126, 0.3013, 0.9494], ["O", 0.8631, 0.7662, 0.6598], ["Ga", 0.0084, 0.3824, 0.9177], ["N", 0.2368, 0.6846, 0.8991], ["Ga", 0.3406, 0.9143, 0.7109], ["O", 0.8161, 0.4321, 0.6934], ["Ga", 0.2475, 0.3249, 0.9204], ["Ga", 0.3114, 0.0457, 0.6251], ["O", 0.5511, 0.7478, 0.7558], ["O", 0.2934, 0.0532, 0.9479], ["O", 0.3391, 0.374, 0.4864], ["Ga", 0.5533, 0.0396, 0.6002], ["O", 0.3981, 0.1824, 0.5275], ["O", 0.3841, 0.5142, 0.5584], ["Ga", 0.1083, 0.9252, 0.5791], ["Ga", 0.6243, 0.6269, 0.9222], ["O", 0.5551, 0.1358, 0.9528], ["O", 0.7529, 0.3725, 0.5514], ["O", 0.0459, 0.9031, 0.802], ["Ga", 0.6122, 0.9622, 0.8675], ["N", 0.5493, 0.3576, 0.8406], ["N", 0.4663, 0.9889, 0.7354], ["N", 0.3727, 0.2412, 0.8984], ["Ga", 0.6527, 0.6424, 0.6459], ["Ga", 0.7409, 0.1535, 0.6624], ["Ga", 0.904, 0.3867, 0.5308], ["Ga", 0.7481, 0.4181, 0.6442], ["O", 0.0595, 0.7762, 0.5821], ["O", 0.8163, 0.9077, 0.5902], ["Ga", 0.8245, 0.5966, 0.7926], ["Hf", 0.3929, 0.8686, 0.5574], ["O", 0.151, 0.6609, 0.9816], ["Ga", 0.6372, 0.4336, 0.5209], ["O", 0.9014, 0.3762, 0.9641], ["Ga", 0.9033, 0.605, 0.8751], ["Ga", 0.0222, 0.1585, 0.855], ["Ga", 0.5653, 0.8685, 0.718], ["O", 0.8017, 0.9157, 0.4975], ["O", 0.2913, 0.2928, 0.8192], ["O", 0.8697, 0.6625, 0.7432], ["O", 0.1545, 0.4556, 0.7849], ["O", 0.2014, 0.2829, 0.5676], ["Ga", 0.553, 0.1739, 0.5165], ["Ga", 0.2993, 0.6403, 0.5628], ["N", 0.4309, 0.7933, 0.6918], ["O", 0.0525, 0.9196, 0.6346], ["N", 0.2598, 0.1902, 0.6514], ["O", 0.3098, 0.1685, 0.746], ["O", 0.0076, 0.5427, 0.9097], ["N", 0.0388, 0.3661, 0.6378], ["O", 0.7951, 0.8189, 0.7943], ["Ga", 0.4047, 0.2562, 0.6489], ["O", 0.6351, 0.416, 0.7482], ["Ga", 0.1578, 0.0197, 0.9217], ["N", 0.2497, 0.9917, 0.5735], ["Hf", 0.0493, 0.6508, 0.539], ["O", 0.4409, 0.1356, 0.6145], ["O", 0.9725, 0.7725, 0.8715], ["N", 0.9469, 0.515, 0.5619], ["Ga", 0.8101, 0.5937, 0.5715], ["N", 0.1598, 0.1401, 0.4946], ["O", 0.2336, 0.8863, 0.7515], ["O", 0.2678, 0.4696, 0.9461], ["O", 0.1616, 0.698, 0.8182], ["O", 0.797, 0.4827, 0.858], ["Ga", 0.5401, 0.362, 0.9009], ["O", 0.1557, 0.4041, 0.8834], ["O", 0.16, 0.302, 0.7193], ["Ga", 0.0027, 0.7718, 0.6351], ["O", 0.2151, 0.7264, 0.5244], ["Hf", 0.758, 0.894, 0.645], ["O", 0.9339, 0.2698, 0.7276], ["N", 0.4692, 0.965, 0.8966], ["O", 0.8831, 0.7147, 0.54], ["Ga", 0.2609, 0.7851, 0.7906], ["O", 0.5346, 0.1522, 0.7842], ["Ga", 0.8441, 0.8142, 0.7384], ["Ga", 0.408, 0.3989, 0.8216], ["O", 0.2634, 0.9909, 0.6749], ["Ga", 0.8104, 0.326, 0.8586], ["Ga", 0.6288, 0.576, 0.7438], ["O", 0.3621, 0.9492, 0.5013], ["O", 0.0149, 0.5088, 0.718], ["O", 0.3009, 0.66, 0.7603], ["Ga", 0.0803, 0.9306, 0.7492], ["Ga", 0.6509, 0.9257, 0.513], ["Ga", 0.4234, 0.1072, 0.9238], ["Ga", 0.1537, 0.2607, 0.6225], ["Ga", 0.4616, 0.153, 0.7317], ["N", 0.3621, 0.5396, 0.8383], ["O", 0.0504, 0.3728, 0.5009], ["O", 0.8535, 0.039, 0.6728], ["N", 0.7644, 0.2677, 0.8084], ["Ga", 0.6628, 0.2883, 0.5861], ["O", 0.6033, 0.3919, 0.6263], ["O", 0.0381, 0.0792, 0.9523], ["O", 0.5074, 0.6137, 0.6289], ["Ga", 0.991, 0.1515, 0.7589], ["O", 0.7014, 0.6305, 0.6993], ["Ga", 0.3451, 0.9255, 0.8632], ["Ga", 0.2449, 0.3126, 0.7659], ["N", 0.783, 0.2661, 0.627], ["N", 0.9396, 0.0326, 0.8711], ["Ga", 0.8807, 0.8701, 0.5426], ["N", 0.7201, 0.8972, 0.7149], ["Ga", 0.7775, 0.8136, 0.9213], ["O", 0.6538, 0.0373, 0.6425], ["Ga", 0.1291, 0.7715, 0.8677], ["Ga", 0.7804, 0.0358, 0.7307], ["Ga", 0.0136, 0.5007, 0.7753], ["O", 0.9792, 0.8569, 0.7184], ["Hf", 0.911, 0.9013, 0.8347], ["O", 0.6261, 0.1506, 0.5656], ["N", 0.3867, 0.8123, 0.9744], ["O", 0.5014, 0.7168, 0.9013], ["O", 0.0614, 0.1972, 0.8036], ["Ga", 0.1745, 0.5415, 0.9072], ["N", 0.6087, 0.7917, 0.4877], ["O", 0.6236, 0.7944, 0.6384], ["Ga", 0.9331, 0.2541, 0.6125], ["O", 0.3752, 0.3716, 0.6139], ["O", 0.1973, 0.9121, 0.8774], ["Hf", 0.7803, 0.3241, 0.7504], ["Hf", 0.8796, 0.5916, 0.6871], ["O", 0.1542, 0.8765, 0.9548], ["O", 0.016, 0.6197, 0.6466], ["O", 0.6169, 0.2927, 0.4894], ["Ga", 0.645, 0.7755, 0.8], ["Ga", 0.2111, 0.1459, 0.7035], ["Ga", 0.0106, 0.0349, 0.6688], ["O", 0.6372, 0.6095, 0.9765], ["Ga", 0.6441, 0.4928, 0.8404], ["O", 0.6999, 0.3036, 0.902], ["O", 0.4932, 0.5478, 0.7161], ["Ga", 0.5698, 0.6667, 0.5166], ["O", 0.0156, 0.9468, 0.5321], ["Ga", 0.3802, 0.6649, 0.8696], ["Ga", 0.9161, 0.0165, 0.9268], ["N", 0.0783, 0.0696, 0.7195], ["O", 0.6672, 0.5822, 0.5495], ["Hf", 0.3563, 0.3467, 0.5485], ["O", 0.9461, 0.2854, 0.8794], ["O", 0.842, 0.4081, 0.478], ["O", 0.1594, 0.564, 0.5759], ["N", 0.4936, 0.2653, 0.6947], ["Ga", 0.2928, 0.1762, 0.853], ["Ga", 0.4915, 0.8485, 0.9338], ["O", 0.0338, 0.1448, 0.6278], ["O", 0.3667, 0.7981, 0.8322], ["O", 0.5076, 0.3765, 0.9535], ["O", 0.355, 0.0444, 0.8273], ["O", 0.5754, 0.9104, 0.816], ["O", 0.5956, 0.0529, 0.4856], ["O", 0.9555, 0.2516, 0.5568], ["Ga", 0.0914, 0.249, 0.5289], ["Ga", 0.4904, 0.3931, 0.7257], ["Ga", 0.4204, 0.675, 0.7281], ["Ga", 0.0455, 0.5046, 0.6089], ["Ga", 0.486, 0.4776, 0.6033], ["Ga", 0.2825, 0.0722, 0.524], ["O", 0.5291, 0.3625, 0.5555], ["O", 0.5643, 0.5319, 0.487], ["N", 0.669, 0.6113, 0.8009], ["O", 0.7741, 0.6662, 0.9046], ["O", 0.8664, 0.4523, 0.7751], ["Ga", 0.0323, 0.3652, 0.6981], ["O", 0.7799, 0.0783, 0.9453], ["Ga", 0.2456, 0.5652, 0.8034], ["O", 0.5541, 0.9369, 0.5565], ["Ga", 0.45, 0.7699, 0.6361], ["Ga", 0.2498, 0.7505, 0.952], ["O", 0.3795, 0.4006, 0.7641]]}, "definitions": "The barrier for holes is the channel's valence edge less the insulator's, and that for electrons is the insulator's conduction edge less the channel's. By our own rule, the glass's valence edge passes over one filled level for every 20 anions, which in oxides usually puts it 0.2 to 0.7 eV under the highest, and with nitrogen can put it further. Its conduction edge passes over up to as many empty levels that are spread over fewer than ten atoms.", "run_times": ["r²SCAN and HSE06 on the channel's crystal in our DFT code (8 atoms): 118 s on 16 vCPUs (AMD EPYC).", "melt, quench and vibrations of the glass with PET-MAD, 6 runs (123 atoms): 2,699 to 3,093 s each on 4 vCPUs (AMD EPYC).", "r²SCAN relaxation of the glass in our DFT code, 6 runs (123 atoms): 178 to 800 s each on 16 vCPUs (AMD EPYC, Intel Xeon).", "levels of the glass in our DFT code, once with HSE06 and twice with dielectric-dependent PBE0, 6 runs (123 atoms): 485 to 1,873 s each on 16 vCPUs (AMD EPYC, Intel Xeon).", "melt and quench of the insulator on the channel with PET-MAD, 10 runs (277 atoms): 645 to 2,672 s each on 16 vCPUs (AMD EPYC, Intel Xeon).", "r²SCAN relaxation of the stack in our DFT code, 10 runs (277 atoms): 356 to 872 s each on 16 vCPUs (Intel Xeon)."]}